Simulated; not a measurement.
{"step": "AlH3(N(CH3)3)* → AlH3* + N(CH3)3*", "face": "Al₃Ti(110)", "about": "Part of a network of reactions for the thermal atomic layer deposition of Al3Ti on itself. The slab was cut from the crystal at rev-vdW-DF2's lattice (a = 3.833, c = 8.610 Å), and is 8.1 Å thick, with its lowest 57% of atoms held and Al outermost. In rev-vdW-DF2 it had the lowest surface energy of 23 endings of 9 low-index faces that aren't polar, each in its smallest cell, at chemical potentials midway between those of the film's equilibria with its two neighbouring solids. In rev-vdW-DF2's tests of this slab with Cl, CO and an adatom, a finer k-mesh than the energies' moved an energy of adsorption by up to 0.03 eV (1.9%), a wider cell (where the site was the same) by 0.007 eV (0.5%), and more held layers by 0.07 eV (4.5%), where the percentages are of those energies' mean size.", "method": "Plane-wave PAW DFT in our DFT code. rev-vdW-DF2 made the structures and vibrations, from starts that learned potentials proposed, and r²SCAN+rVV10, optB88-vdW and RPBE are single points on those structures. optB88-vdW is close kin to rev-vdW-DF2, so their agreement shows little, and RPBE has no dispersion, so it binds large fragments too weakly. A star marks what is adsorbed. Each fragment is alone in its cell on a clean face, where a film that grows is crowded and rough. Energies are electronic, with no zero-point energy unless they say so. The slab is Al66Ti18, with its lowest 48 atoms held, in a cell of 1.40 nm² by 27.5 Å, with a dipole correction. Its k-mesh is 2×2 shifted for structures and 3×3 shifted for energies, which are extrapolated from a Gaussian smearing of 0.2 eV. Each energy had a search for lower electronic states. rev-vdW-DF2's also tested for a magnet, and the other methods have spin only where it found one. Wavenumbers are with the slab held still, so by the reduced mass the stretch of a bond to one of its atoms is too low, by up to about half where that atom is much the lighter. Reactants and products are each at their lowest found, and apart, from runs that aren't among those timed here. For a metal complex that any cycle doses, a whole silane, H2, O2, O3 and N2O, that is only among the forms in which it lands from the gas. Free molecules and solids were relaxed in rev-vdW-DF2 too, in cells and meshes of their own, and each method has one cutoff for them and the slab. Atoms count as bonded within 1.22 times the sum of their covalent radii plus 0.1 Å, and hollows of different stacking aren't told apart.", "search": "The learned potential PET-MAD began 18 scans and 40 guesses with the bonds half made, and refined the lowest, which it also tried at 24 other places. Another learned potential climbed from 32 copies of the lowest tops. DFT tried 3 of the lowest paths, and a lower one may exist. Moves between sites and conformers are taken to be faster than the step. One calculator jumped between all these structures, which is the likely cause of any warning on its trajectory's energy.", "known_errors": ["Against 15 barriers of small molecules on Ru, Rh, Ir and NiAl, derived from measurements (three are those of functionals that match molecular beams, one of them RPBE), the mean absolute error was 0.41 eV (46% of the mean size) in rev-vdW-DF2, 0.50 (55%) in r²SCAN+rVV10, 0.35 (39%) in optB88-vdW and 0.16 (18%) in RPBE. On average rev-vdW-DF2 put the 7 from the gas 0.56 eV (77%) too low, the 5 splittings on the surface 0.29 eV (31%) too low and the 3 recombinations 0.28 eV (22%) too high. In rev-vdW-DF2, 29 differences between them of over 0.2 eV (0.87 on average) were 58% off, and 86% had the right sign. So rev-vdW-DF2 missed our pass mark (0.2 eV and 25%, with differences under 50% off and 85% right in sign). RPBE met it. Trends between faces are barely tested. No measured case had a halogen, a precursor or a large ligand, or was on Mo or a silicide.", "In all 26 whole reactions that were checked against tabulated enthalpies (of metal halides, carbonyls and RuO₄), all four methods put the way from the gaseous precursor to the film too far uphill, by a mean 1.6 to 1.9 eV a molecule (47% to 57% of the mean size). Their spread doesn't show this error, and how it's shared among the steps is unknown.", "A random 162 steps were searched again on PET-MAD alone, about three times as hard and from another seed. In rev-vdW-DF2 its top was over 0.1 eV lower (about 14% of a typical barrier) in 24, and that much higher in 11. Only 10 of the lower ones were converged saddles that lead to the products, and those were at most 0.5 eV lower.", "As a test of the program alone, VASP made r²SCAN+rVV10 single points on the same structures for 1099 steps of smaller fragments without spin. Its barriers differed from our DFT code's by a mean 0.004 eV (0.6% of their mean size), and by at most 0.03."], "outcome": "The top is a saddle that was converged on DFT's forces, with a negative curvature along its mode. DFT relaxations from its two sides gave the structures before and after it. Those could stop at 0.05 eV/Å, so either may be a shelf and no true minimum.", "top_above_the_reactants_eV": {"rev-vdW-DF2": 0.57, "r²SCAN+rVV10": 0.7, "optB88-vdW": 0.54, "RPBE": 0.46, "range": "0.24 eV, 42% of their mean size (0.16 eV without RPBE)"}, "top_above_the_free_molecule_eV": {"rev-vdW-DF2": -0.89, "r²SCAN+rVV10": -0.98, "optB88-vdW": -0.84, "RPBE": -0.17, "range": "0.81 eV, 112% of their mean size (0.14 eV without RPBE)", "signs": "agree"}, "reaction_energy_eV": {"rev-vdW-DF2": -0.12, "r²SCAN+rVV10": -0.08, "optB88-vdW": -0.14, "RPBE": -0.12, "range": "0.06 eV, 52% of their mean size (0.06 eV without RPBE)", "signs": "agree"}, "rates": {"about": "By transition-state theory, at kT/h over the highest in free energy of the top and the two sides, with no tunnelling, diffusion or count of equivalent paths. Where two fragments meet, a constant is per site, and is to be multiplied by both coverages. The adsorbate's atoms vibrate harmonically on a rigid slab, with imaginary modes and those under 50 cm⁻¹ raised to that, which understates the entropy of what is loosely bound.", "°C": [200, 300, 400], "forward": {"rev-vdW-DF2_zero_point_change_to_the_top_eV": -0.05, "rev-vdW-DF2_prefactor_over_the_top_at_300_°C_per_s": "1.1e+13", "log10_rate_constant_per_s": {"rev-vdW-DF2": [7.4, 8.5, 9.2], "r²SCAN+rVV10": [6.1, 7.3, 8.2], "optB88-vdW": [7.7, 8.7, 9.4], "RPBE": [8.6, 9.4, 10.0], "range": [2.5, 2.1, 1.8], "range_without_RPBE": [1.6, 1.4, 1.2]}}, "backward": {"rev-vdW-DF2_zero_point_change_to_the_top_eV": -0.04, "rev-vdW-DF2_prefactor_over_the_top_at_300_°C_per_s": "5.0e+12", "log10_rate_constant_per_s": {"rev-vdW-DF2": [5.7, 6.9, 7.8], "r²SCAN+rVV10": [4.8, 6.2, 7.2], "optB88-vdW": [5.8, 7.0, 7.9], "RPBE": [6.9, 7.9, 8.6], "range": [2.1, 1.7, 1.4], "range_without_RPBE": [1.0, 0.8, 0.7]}}, "from_the_gas": {"about": "Of an ideal gas that is trapped at every collision, and then either leaves or takes this step, on 15 sites a nm².", "collisions_per_site_and_s_at_10_Pa": [8600.0, 7800.0, 7200.0], "log10_chance_per_collision": {"rev-vdW-DF2": [0.0, 0.0, 0.0], "r²SCAN+rVV10": [0.0, 0.0, 0.0], "optB88-vdW": [0.0, 0.0, 0.0], "RPBE": [-3.0, -3.2, -3.3], "range": [3.0, 3.2, 3.3], "range_without_RPBE": [0.0, 0.0, 0.0]}}}, "in_rev-vdW-DF2": {"apart": {"AlH3(N(CH3)3)*": "Al to 4 Al and 1 Ti; H to 1 Al (×3)", "AlH3*": "Al to 2 Al and 1 Ti; H to 1 Al (×2)", "N(CH3)3*": "N to 1 Al"}, "along_the_path": {"before": {"eV_against_the_top_on_the_structures_mesh": -0.57, "parting_Al1–N6_Å": 2.12, "bonded": "Al to 4 Al and 1 Ti; H to 1 Al (×3)"}, "top": {"eV_against_the_top_on_the_structures_mesh": 0.0, "parting_Al1–N6_Å": 2.77, "bonded": "Al to 4 Al and 1 Ti; H to 1 Al (×2)"}, "after": {"eV_against_the_top_on_the_structures_mesh": -0.38, "parting_Al1–N6_Å": 3.74, "bonded": "Al to 3 Al and 1 Ti; N to 1 Al; H to 1 Al (×2)"}}, "at_the_top": {"bonds_to_the_slab_Å": {"Al1–Al(s)": [2.73, 2.76, 3.0, 3.04], "Al1–Ti(s)": [2.82], "H15–Al(s)": [1.74], "H16–Al(s)": [1.79]}, "own_bonds_Å": {"C2–N6": 1.47, "N6–C7": 1.47, "N6–C11": 1.46, "Al1–H15": 1.85, "Al1–H16": 1.79, "Al1–H17": 1.61}, "bader_charge_e": -0.91, "bader_charges_e": {"Al1": 1.49, "C2": 0.31, "N6": -0.99, "C7": 0.31, "C11": 0.32}, "work_function_eV": {"clean": 4.3, "with_it": 3.95}, "d_band_centre_of_the_bonded_atoms_when_clean_eV": 1.23, "largest_move_of_a_slab_atom_Å": 0.18, "wavenumbers_cm-1": "50i 51 70 79 124 139 174 194 237 259 285 300 401 409 417 419 538 639 687 813 968 1009 1013 1032 1055 1078 1081 1177 1180 1241 1250 1306 1384 1386 1421 1424 1428 1432 1450 1454 1455 1747 2855 2863 2870 2956 2964 2981 2999 3015 3026", "structure_Å": "Al1 0.00 0.00 1.47; C2 0.49 -3.32 3.12; H3 -0.57 -3.44 2.81; H4 1.13 -3.73 2.33; H5 0.65 -3.91 4.04; N6 0.79 -1.90 3.32; C7 -0.04 -1.37 4.41; H8 0.16 -1.90 5.36; H9 0.16 -0.30 4.54; H10 -1.11 -1.50 4.16; C11 2.20 -1.71 3.64; H12 2.48 -2.21 4.59; H13 2.42 -0.64 3.72; H14 2.82 -2.13 2.83; H15 -1.26 1.33 1.71; H16 -1.28 -1.23 1.73; H17 1.00 0.71 2.51; Ti(s) 0.19 0.03 -1.35; Al(s) -1.25 -2.02 0.12; Al(s) 1.53 2.15 -0.03; Al(s) 1.52 -2.07 -0.08; Al(s) -1.23 2.09 0.15"}}, "run_times": ["a search for a fragment's poses with the learned potential PET-MAD (101 atoms): 839 s on 16 vCPUs (AMD EPYC).", "a search for a step's saddles with the learned potential PET-MAD (101 atoms): 3,640 s on 16 vCPUs (Intel Xeon).", "rev-vdW-DF2 search for a saddle and its ends in our DFT code, with the learned potential PET-MAD choosing the steps, 2 runs (101 atoms): 524 to 1,060 s each on 16 vCPUs (AMD EPYC, Intel Xeon).", "rev-vdW-DF2 relaxation of a slab in our DFT code (84 atoms): 22 s on 16 vCPUs (AMD EPYC).", "rev-vdW-DF2 single point on a slab in our DFT code, with a search for lower electronic states, 3 runs (84 to 101 atoms): 15 to 272 s each on 16 vCPUs (AMD EPYC).", "r²SCAN+rVV10 single point on a slab in our DFT code, with a search for lower electronic states, 2 runs (84 to 101 atoms): 85 to 144 s each on 16 vCPUs (AMD EPYC).", "optB88-vdW single point on a slab in our DFT code, with a search for lower electronic states, 2 runs (84 to 101 atoms): 29 to 62 s each on 16 vCPUs (AMD EPYC).", "RPBE single point on a slab in our DFT code, with a search for lower electronic states, 2 runs (84 to 101 atoms): 21 to 30 s each on 16 vCPUs (AMD EPYC).", "searches for saddles and their ends with a learned potential, and not DFT (101 atoms): 20 s on one shared H100.", "rev-vdW-DF2 force constants of an adsorbate by finite differences in our DFT code, 3 runs (101 atoms): 474 to 792 s each on 16 vCPUs (AMD EPYC, Intel Xeon)."]}